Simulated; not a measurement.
{"material": "amorphous Si₈₉P₁₁ oxide", "nominal_atomic_percent": {"O": 67.27, "P": 3.6, "Si": 29.13}, "how_its_cells_were_made": "The learned potential PET-MAD-S 1.6 cooled 6 melts of about 100 atoms (starting temperature 4300 to 4400 K) at 95 to 98 K/ps, with its pressure corrected to DFT's, to 45% of their starting temperature, and then to 300 K in a few ps. VASP, in r²SCAN+rVV10 without spin, then relaxed each glass's atoms and volume at 0 K. Springs kept the hot anions from pairing. So fast a quench leaves more disorder than a real glass has, and the composition may really crystallise or unmix.", "cell": "Number 4 of 6. One cell's values scatter about the glass's.", "atoms_in_the_cell": {"O": 65, "P": 2, "Si": 30}, "structure": {"method": "A learned potential's quench, last relaxed in r²SCAN+rVV10 by our DFT code.", "cubic_cell_side_angstrom": 11.064, "positions_angstrom": {"O": [[1.86, 9.22, 4.77], [5.68, 8.4, 11.03], [4.11, 9.16, 8.51], [4.35, 1.72, 0.23], [8.36, 7.16, 3.98], [5.38, 0.07, 9.47], [7.4, 9.93, 1.16], [8.86, 5.34, 8.0], [0.77, 7.3, 6.21], [5.95, 10.51, 6.92], [4.81, 1.43, 5.62], [9.37, 2.82, 1.11], [2.92, 7.72, 10.6], [7.6, 5.72, 5.91], [4.89, 10.06, 1.72], [8.68, 9.77, 3.53], [9.96, 5.92, 10.31], [1.73, 2.53, 7.44], [10.86, 4.46, 2.48], [1.24, 6.5, 1.47], [5.08, 3.8, 1.73], [3.07, 6.94, 7.92], [1.64, 5.05, 6.64], [8.94, 10.34, 8.17], [4.88, 5.85, 3.3], [8.79, 1.14, 10.1], [10.41, 1.45, 7.98], [0.57, 10.52, 3.16], [2.72, 0.09, 10.03], [3.9, 8.15, 3.63], [8.66, 3.07, 3.66], [11.06, 10.81, 9.82], [6.89, 2.22, 0.56], [2.03, 8.92, 1.81], [6.34, 3.45, 4.96], [10.92, 1.93, 2.98], [10.23, 5.26, 5.66], [10.58, 9.49, 6.35], [4.17, 3.66, 6.71], [3.14, 10.95, 3.29], [8.22, 8.29, 6.43], [9.47, 8.39, 1.76], [0.38, 8.14, 10.75], [7.42, 1.12, 5.3], [5.33, 1.39, 2.62], [7.57, 6.89, 10.18], [9.94, 8.0, 8.53], [10.79, 3.92, 8.74], [8.6, 3.31, 6.26], [2.81, 4.47, 8.81], [6.15, 7.85, 2.48], [5.64, 10.48, 4.26], [1.06, 2.11, 9.91], [5.16, 6.89, 9.31], [9.72, 0.09, 1.47], [1.16, 0.7, 0.98], [0.87, 6.36, 8.89], [10.76, 8.07, 4.07], [8.4, 3.72, 9.99], [1.29, 5.76, 4.11], [3.97, 2.08, 8.74], [5.97, 7.47, 4.93], [2.61, 4.57, 2.24], [3.91, 3.53, 4.15], [6.66, 8.85, 8.82]], "P": [[6.4, 7.66, 9.84], [5.14, 7.37, 3.6]], "Si": [[0.06, 0.57, 2.15], [2.02, 9.77, 3.23], [4.1, 4.45, 2.84], [5.44, 2.29, 1.27], [4.82, 3.03, 5.38], [2.06, 5.71, 8.07], [1.24, 0.6, 10.45], [3.72, 7.72, 9.16], [0.46, 2.53, 8.45], [3.17, 3.18, 7.9], [4.09, 0.97, 9.9], [1.67, 7.84, 0.65], [9.92, 3.14, 2.59], [9.4, 8.99, 7.37], [6.06, 9.06, 1.37], [9.35, 8.26, 3.39], [7.55, 7.22, 5.37], [9.49, 4.71, 9.34], [0.69, 5.81, 5.6], [0.49, 8.63, 5.37], [8.35, 2.44, 10.98], [6.0, 0.33, 5.55], [5.52, 9.96, 8.38], [8.82, 9.91, 1.89], [10.77, 7.17, 9.64], [1.2, 5.31, 2.56], [7.78, 2.69, 4.99], [9.76, 0.39, 9.03], [4.72, 11.0, 3.02], [8.87, 4.89, 6.47]]}}, "density": {"method": "The volume that VASP's r²SCAN+rVV10 gave after the learned potential's quench.", "known_error": "It was 4% from the measured density (root mean square) in 45 oxide glasses and dense films.", "g_per_cm3": 2.38}, "thermal_conductivity": {"method": "Calculated by the harmonic theory of Allen and Feldman, in r²SCAN+rVV10 without spin, by our plane-wave PAW DFT code. That relaxed the cell's atoms again at its volume, to 0.003 eV/Å, and found its force constants by perturbation theory, at 500 eV and Γ. They were interpolated to 4×4×4 wavevectors, with the long-ranged forces of the Born charges. A mode's diffusivity sums its couplings to the others by the heat flux, and we gave that sum's delta function a Gaussian's standard deviation of 1.6 meV, which is four spacings of the lower half of the modes. The modes have Bose–Einstein statistics, and the structure is frozen at every temperature. Anharmonicity, the long free paths of sound waves, any electrons' heat and a film's interfaces are left out.", "known_error": "It usually reads low, and it failed its check on films. For about 55 bulk oxide glasses at room temperature, it gave a median 0.8 of the measured value, and 0.65 to 1.1 for eight in ten. About a quarter of those were measured as diffusivities, which we multiplied by our own heat capacities. For 19 oxide and nitride films the median was 0.8 too, but that range was 0.5 to 1.6, and it predicted the changes between one laboratory's films no better than assuming none. In–Zn and In–Ga–Zn oxides read 0.45 to 0.75, and no oxide of Hf or Zr could be checked. Other temperatures are nearly unchecked, and the cold values can be much lower still, as Si₃N₄'s was at 100 K.", "at_300_k_w_per_m_k": 0.928, "along_x_y_and_z_at_300_k_w_per_m_k": [0.947, 0.847, 0.99], "by_temperature_w_per_m_k": {"100 K": 0.442, "150 K": 0.629, "200 K": 0.76, "250 K": 0.856, "300 K": 0.928, "400 K": 1.03, "500 K": 1.09, "600 K": 1.13}}, "dielectric_response": {"method": "Perturbation theory in r²SCAN+rVV10 by our DFT code, on a shifted 2×2×2 mesh, with the ions' part from the harmonic modes at Γ. One soft mode can dominate that part in a cell.", "known_error": "These weren't themselves checked against measurements. In 356 oxide cells both constants were a median 2% above those of a method in VASP, whose static constant erred by about 25% against measured oxides. That one was 1.6 to 1.8 times too high for five of nine films with much La or Zr, and only 0.4 to 0.6 of the four highest measured constants, those of Nb₂O₅, SrTa₂O₆, LaLuO₃ and a bismuth borate.", "electronic_dielectric_constant": 2.24, "static_dielectric_constant": 4.09, "mean_born_charges_e": {"O": -1.6, "P": 3.42, "Si": 3.25}}, "run_times": ["r²SCAN+rVV10 relaxation, perturbation theory with a field and Allen–Feldman sums in our DFT code (97 atoms): 435 s on 16 vCPUs (AMD EPYC)."]}